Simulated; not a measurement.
{"material": "amorphous Al₆₆Si₂₀Zr₁₄ oxide", "family": "silicate glasses and oxynitrides", "design": {"base": "Al", "second": "Zr", "second_percent": 14, "third": "Si", "third_percent": 20, "fourth": null, "fourth_percent": 0, "nitrogen": 0}, "nominal_atomic_percent": {"Al": 24.72, "O": 62.55, "Si": 7.49, "Zr": 5.24}, "method": "One cell of this glass, which learned potentials quenched from the melt and DFT then relaxed. One cell's values scatter about the glass's. Springs kept the hot anions from pairing. So fast a quench leaves more disorder than a real glass has, and the composition may really crystallise or unmix. VASP then calculated the cells in r²SCAN+rVV10 at one k-point, without spin. A cell counts as relaxed if no force is over 0.15 eV/Å. A learned potential proposes how the ions follow a strain or a field, and directions in which it slides are pinned. That can leave one cell's modulus a fifth too high. The moduli are Voigt's averages, an upper bound. Neighbours are counted within 1.32 times the cation's usual distance to its three nearest anions, and their means are over the cations. The mean bond length averages each kind of bond's median. The formation energy is from the elements' crystals and molecules, whose runs had their own cutoff and k-meshes, with no correction. The electrons' responses are plain r²SCAN's. The spectrum is of independent electrons on a finer mesh, with the empty bands raised by HSE06's shift. Tauc's line is fitted where α is 30,000 to 200,000 per cm, and no gap is given where it ends well below the cells' lowest transitions. The index is at 633 nm, from ε∞ in a finite field, with that spectrum's dispersion.", "check_against_measurements": {"summary": "Against measurements on dense films and bulk glasses of oxides and oxynitrides, this method's mean error, and its root-mean-square error in a change, were: density 1% low and 5% (45 cases); Young's modulus 18% low and 21% (29 cases); index 1% high and 3% (34 cases); dielectric constant κ 3% low and 37% (76 cases); Tauc gap 13% low and 23% (31 cases, and 1 with no value). Over amorphous materials of all sorts, they were 1% high and 2% for 50 bond lengths, and 1% high and 13% for 53 coordination numbers. No formation energy or thermal conductivity was compared.", "properties": {"density": {"bar": "met", "least_change_taken_as_resolved": "12%"}, "Young's modulus": {"bar": "missed, with an error in a change of 21% (23% among films), against a bar of 11% and 64% for predicting no change", "least_change_taken_as_resolved": "26%"}, "refractive index": {"bar": "missed, with an error in a change of 4.1% among films, against a bar of 3.5% and 19% for predicting no change", "least_change_taken_as_resolved": "7%"}, "dielectric constant κ": {"bar": "missed, with an error in a change of 37% (45% among films), against a bar of 15% and 90% for predicting no change", "least_change_taken_as_resolved": "45%"}, "Tauc gap": {"bar": "missed, with an error in a change of 23%, against a bar of 9% and 39% for predicting no change", "least_change_taken_as_resolved": "26%"}, "mean bond length": {"bar": "missed, with an error in a change of 2.7% among films, against a bar of 2% and 22% for predicting no change", "least_change_taken_as_resolved": "4%"}, "mean coordination number": {"bar": "missed, with an error in a change of 13% (15% among films), against a bar of 10% and 69% for predicting no change", "least_change_taken_as_resolved": "17%"}}}, "atoms_in_the_cell": {"Al": 24, "O": 60, "Si": 7, "Zr": 5}, "density_g_per_cm3": 3.406, "youngs_modulus_gpa": 135.575, "mean_coordination": 4.75, "mean_bond_length_angstrom": 1.842, "formation_energy_ev_per_atom": -3.223, "static_dielectric_constant": 9.336, "refractive_index": 1.725, "tauc_gap_ev": 5.835, "bulk_modulus_gpa": 100.76, "shear_modulus_gpa": 53.136, "electronic_dielectric_constant": 2.924, "hse06_gap_between_levels_at_gamma_ev": 5.532, "failures": [], "structure_from_the_learned_potential": {"cubic_cell_side_angstrom": 10.342, "positions_angstrom": {"Al": [[7.258, 3.432, 4.38], [2.478, 8.057, 3.325], [3.829, 9.906, 2.167], [1.683, 4.852, 5.839], [3.57, 1.82, 6.954], [1.762, 0.927, 4.31], [3.265, 7.378, 5.97], [6.709, 6.399, 5.857], [8.568, 0.756, 8.609], [10.158, 6.602, 2.092], [6.625, 7.424, 8.738], [7.966, 8.001, 3.312], [1.892, 4.945, 2.769], [10.032, 4.995, 9.545], [8.777, 8.944, 0.52], [4.596, 9.381, 7.585], [3.891, 3.145, 4.337], [0.655, 2.622, 7.919], [6.923, 0.225, 2.865], [8.21, 1.808, 0.633], [4.335, 7.994, 0.242], [5.477, 8.625, 4.435], [9.178, 7.679, 7.977], [9.302, 4.332, 5.901]], "O": [[7.808, 9.246, 1.974], [2.608, 5.94, 6.837], [2.038, 1.534, 7.72], [0.167, 4.606, 2.749], [0.015, 6.439, 8.531], [1.668, 7.744, 4.989], [10.295, 8.263, 1.126], [9.64, 7.573, 3.782], [5.047, 6.568, 6.579], [6.228, 4.021, 7.931], [8.737, 0.283, 10.293], [3.072, 1.816, 5.177], [9.099, 3.269, 4.381], [0.959, 2.142, 3.356], [7.7, 5.04, 5.323], [3.01, 8.81, 7.033], [3.163, 6.989, 9.589], [7.579, 7.093, 7.274], [4.478, 2.36, 2.859], [0.87, 0.105, 5.519], [0.407, 5.906, 0.531], [5.298, 9.828, 3.112], [10.26, 8.919, 8.748], [3.198, 4.18, 9.35], [0.397, 3.448, 9.386], [5.299, 1.562, 6.471], [2.823, 4.148, 1.614], [5.271, 8.5, 8.942], [8.077, 7.879, 9.613], [6.635, 7.27, 4.299], [7.505, 9.558, 4.342], [5.846, 5.981, 9.4], [7.363, 2.644, 6.205], [5.478, 9.399, 6.046], [6.641, 1.498, 1.443], [3.948, 7.758, 4.355], [2.13, 9.754, 9.518], [5.482, 3.745, 4.987], [3.233, 8.282, 1.679], [7.823, 2.331, 9.261], [6.681, 4.014, 2.567], [3.04, 1.858, 0.178], [0.121, 5.741, 5.468], [9.975, 1.19, 7.768], [5.143, 3.531, 0.614], [9.885, 8.208, 6.408], [2.642, 4.475, 4.35], [7.619, 10.173, 7.555], [0.666, 3.565, 6.417], [4.091, 3.557, 6.994], [9.165, 2.528, 1.811], [8.141, 4.76, 9.963], [1.56, 6.655, 2.727], [6.999, 1.658, 3.927], [2.469, 9.985, 3.289], [8.272, 6.571, 2.017], [4.199, 0.608, 8.367], [4.365, 10.069, 0.491], [5.594, 7.198, 1.249], [8.894, 4.295, 7.652]], "Si": [[0.11, 7.37, 5.177], [3.458, 3.421, 0.373], [5.737, 2.795, 1.969], [10.035, 3.068, 3.042], [3.339, 0.451, 9.77], [5.753, 3.157, 6.551], [7.713, 3.867, 8.63]], "Zr": [[4.172, 5.442, 8.243], [1.184, 7.637, 9.898], [1.09, 9.987, 7.367], [7.007, 0.537, 5.827], [6.741, 5.687, 1.059]]}}, "structure_relaxed_by_dft": {"cubic_cell_side_angstrom": 10.329, "positions_angstrom": {"Al": [[7.247, 3.43, 4.374], [2.477, 8.05, 3.317], [3.825, 9.894, 2.16], [1.682, 4.841, 5.838], [3.56, 1.818, 6.943], [1.756, 0.922, 4.3], [3.262, 7.377, 5.956], [6.702, 6.387, 5.844], [8.549, 0.75, 8.597], [10.146, 6.585, 2.092], [6.616, 7.419, 8.721], [7.957, 7.984, 3.299], [1.893, 4.945, 2.769], [10.017, 4.988, 9.531], [8.772, 8.94, 0.517], [4.597, 9.382, 7.569], [3.882, 3.14, 4.333], [0.65, 2.61, 7.913], [6.921, 0.222, 2.859], [8.206, 1.81, 0.627], [4.329, 7.992, 0.236], [5.478, 8.617, 4.422], [9.165, 7.672, 7.968], [9.293, 4.326, 5.895]], "O": [[7.802, 9.233, 1.968], [2.603, 5.943, 6.823], [2.034, 1.529, 7.718], [0.166, 4.61, 2.754], [0.014, 6.436, 8.525], [1.671, 7.74, 4.982], [10.283, 8.254, 1.129], [9.627, 7.564, 3.777], [5.044, 6.568, 6.571], [6.21, 4.012, 7.929], [8.745, 0.287, 10.279], [3.061, 1.808, 5.17], [9.09, 3.264, 4.381], [0.963, 2.142, 3.347], [7.688, 5.028, 5.321], [3.009, 8.812, 7.019], [3.166, 6.978, 9.567], [7.57, 7.085, 7.26], [4.472, 2.345, 2.863], [0.85, 0.101, 5.5], [0.415, 5.893, 0.531], [5.294, 9.815, 3.101], [10.25, 8.911, 8.741], [3.198, 4.168, 9.335], [0.391, 3.436, 9.38], [5.286, 1.555, 6.462], [2.834, 4.149, 1.622], [5.258, 8.489, 8.924], [8.065, 7.877, 9.598], [6.627, 7.251, 4.286], [7.49, 9.533, 4.337], [5.846, 5.98, 9.389], [7.352, 2.634, 6.208], [5.469, 9.391, 6.028], [6.639, 1.489, 1.437], [3.95, 7.748, 4.341], [2.135, 9.73, 9.505], [5.471, 3.738, 4.98], [3.222, 8.272, 1.665], [7.813, 2.327, 9.246], [6.677, 4.005, 2.575], [3.03, 1.851, 0.194], [0.121, 5.731, 5.469], [9.951, 1.186, 7.748], [5.144, 3.517, 0.62], [9.87, 8.201, 6.403], [2.638, 4.469, 4.35], [7.594, 10.137, 7.562], [0.664, 3.555, 6.413], [4.071, 3.557, 6.981], [9.151, 2.532, 1.81], [8.131, 4.756, 9.956], [1.56, 6.65, 2.726], [6.994, 1.654, 3.923], [2.466, 9.971, 3.282], [8.265, 6.563, 2.005], [4.199, 0.616, 8.359], [4.372, 10.052, 0.486], [5.584, 7.194, 1.252], [8.881, 4.303, 7.642]], "Si": [[0.112, 7.36, 5.171], [3.458, 3.413, 0.375], [5.737, 2.78, 1.98], [10.023, 3.068, 3.04], [3.336, 0.453, 9.76], [5.736, 3.153, 6.55], [7.7, 3.863, 8.618]], "Zr": [[4.155, 5.458, 8.239], [1.185, 7.631, 9.896], [1.079, 9.967, 7.35], [7.005, 0.54, 5.825], [6.722, 5.677, 1.057]]}}, "run_times": ["melt and quench on the learned potential PET-MAD-S 1.6 (with VASP's single points, to correct its pressure), 6 runs (96 to 99 atoms): 5,850 to 7,391 s each on 4 vCPUs (AMD EPYC).", "r²SCAN+rVV10 relaxation in VASP, 6 runs (96 to 99 atoms): 222 to 340 s each on 16 vCPUs (AMD EPYC, Intel Xeon).", "r²SCAN response to a field in VASP, 4 runs (96 to 99 atoms): 483 to 1,253 s each on 16 vCPUs (AMD EPYC, Intel Xeon).", "r²SCAN+rVV10 force constants in VASP, 4 runs (96 to 99 atoms): 484 to 633 s each on 16 vCPUs (AMD EPYC, Intel Xeon).", "r²SCAN+rVV10 elastic constants in VASP, 6 runs (96 to 99 atoms): 446 to 1,005 s each on 16 vCPUs (AMD EPYC, Intel Xeon).", "HSE06 levels in VASP, 4 runs (96 to 99 atoms): 153 to 202 s each on 16 vCPUs (AMD EPYC).", "r²SCAN optical spectrum in VASP, 4 runs (96 to 99 atoms): 430 to 691 s each on 16 vCPUs (AMD EPYC, Intel Xeon)."]}